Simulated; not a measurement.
{"material": "amorphous Zr₃₆Hf₃₅Ta₂₉ oxide", "family": "optical oxide films and glasses", "design": {"base": "Zr", "second": "Ta", "second_percent": 29, "third": "Hf", "third_percent": 35, "fourth": null, "fourth_percent": 0}, "nominal_atomic_percent": {"Hf": 11.13, "O": 68.2, "Ta": 9.22, "Zr": 11.45}, "method": "The learned potential PET-MAD-S 1.6 cooled 6 melts of about 100 atoms (starting temperature 4400 to 4500 K) at 97 to 99 K/ps, with its pressure corrected to DFT's, to 45% of their starting temperature, and then to 300 K in a few ps. r²SCAN+rVV10 then relaxed each glass's atoms and volume at 0 K. Springs kept the hot anions from pairing. So fast a quench leaves more disorder than a real glass has, and the composition may really crystallise or unmix. VASP then calculated the cells in r²SCAN+rVV10 at one k-point, without spin. A cell counts as relaxed if no force is over 0.15 eV/Å. A learned potential proposes how the ions follow a strain or a field, and directions in which it slides are pinned. That can leave one cell's modulus a fifth too high. The moduli are Voigt's averages, an upper bound. Neighbours are counted within 1.32 times the cation's usual distance to its three nearest anions, and their means are over the cations. The mean bond length averages each kind of bond's median. The formation energy is from the elements' crystals and molecules, whose runs had their own cutoff and k-meshes, with no correction. The electrons' responses are plain r²SCAN's. The spectrum is of independent electrons on a finer mesh, with the empty bands raised by HSE06's shift. Tauc's line is fitted where α is 30,000 to 200,000 per cm, and no gap is given where it ends well below the cells' lowest transitions. The index is at 633 nm, from ε∞ in a finite field, with that spectrum's dispersion.", "check_against_measurements": {"summary": "Against measurements on dense films and bulk glasses of oxides and oxynitrides, this method's mean error, and its root-mean-square error in a change, were: density 1% low and 5% (45 cases); Young's modulus 18% low and 21% (29 cases); index 1% high and 3% (34 cases); dielectric constant κ 3% low and 37% (76 cases); Tauc gap 13% low and 23% (31 cases, and 1 with no value). Over amorphous materials of all sorts, they were 1% high and 2% for 50 bond lengths, and 1% high and 13% for 53 coordination numbers. No formation energy or thermal conductivity was compared.", "properties": {"density": {"bar": "met", "least_change_taken_as_resolved": "12%"}, "Young's modulus": {"bar": "missed, with an error in a change of 21% (23% among films), against a bar of 11% and 64% for predicting no change", "least_change_taken_as_resolved": "26%"}, "refractive index": {"bar": "missed, with an error in a change of 4.1% among films, against a bar of 3.5% and 19% for predicting no change", "least_change_taken_as_resolved": "7%"}, "dielectric constant κ": {"bar": "missed, with an error in a change of 37% (45% among films), against a bar of 15% and 90% for predicting no change", "least_change_taken_as_resolved": "57%"}, "Tauc gap": {"bar": "missed, with an error in a change of 23%, against a bar of 9% and 39% for predicting no change", "least_change_taken_as_resolved": "26%"}, "mean bond length": {"bar": "missed, with an error in a change of 2.7% among films, against a bar of 2% and 22% for predicting no change", "least_change_taken_as_resolved": "4%"}, "mean coordination number": {"bar": "missed, with an error in a change of 13% (15% among films), against a bar of 10% and 69% for predicting no change", "least_change_taken_as_resolved": "17%"}}}, "known_limit": "In the comparison with measurements, five of nine films with much La or Zr had a calculated κ of 1.6 to 1.8 times the measured one, though two of LaLuO₃ had a third too little. So a rise in κ that comes from adding either may not be real.", "density_g_per_cm3": {"mean": 7.676, "standard_error": 0.106, "cells": 6}, "youngs_modulus_gpa": {"mean": 129.425, "standard_error": 9.439, "cells": 6}, "refractive_index": {"mean": 2.174, "standard_error": 0.008, "cells": 4}, "static_dielectric_constant": {"mean": 21.684, "standard_error": 0.919, "cells": 4}, "tauc_gap_ev": {"mean": 4.89, "standard_error": 0.026, "cells": 4}, "mean_coordination": {"mean": 6.384, "standard_error": 0.064, "cells": 6}, "mean_bond_length_angstrom": {"mean": 2.086, "standard_error": 0.006, "cells": 6}, "formation_energy_ev_per_atom": {"mean": -3.482, "standard_error": 0.01, "cells": 6}, "reuss_lower_bound_on_youngs_modulus_gpa": 114.447, "neighbours": {"Hf": {"O": {"number": 6.47, "median_distance_angstrom": 2.109}}, "O": {"Hf": {"number": 1.047, "median_distance_angstrom": 2.109}, "Ta": {"number": 0.826, "median_distance_angstrom": 1.984}, "Zr": {"number": 1.1, "median_distance_angstrom": 2.141}}, "Ta": {"O": {"number": 6.018, "median_distance_angstrom": 1.984}}, "Zr": {"O": {"number": 6.603, "median_distance_angstrom": 2.141}}}, "spectrum": {"note": "Near and below the gap it includes the defect states that so fast a quench leaves.", "photon_energy_ev": [3.9, 4.4, 4.9, 5.4, 5.9, 6.4, 6.9, 7.4, 7.9], "epsilon_2": [0.0, 0.0, 0.028, 0.539, 1.855, 3.623, 4.841, 5.394, 5.673]}, "notes_on_the_results": {"remarks": ["HSE06's highest filled and lowest empty levels at Γ, which may be a defect's, lie 5.01, 4.88, 4.94, 4.85 eV apart in the cells. It puts the six levels on each side of the gap 1.10 eV further apart, on average, than r²SCAN does.", "Tauc's line is fitted to the cells' mean r²SCAN spectrum of independent electrons, raised by that much, where α is 30,000 to 200,000 cm⁻¹. α first reaches 10,000 cm⁻¹ at 5.10 eV and 100,000 cm⁻¹ at 5.60 eV.", "The cells' own indices are 2.190, 2.187, 2.161, 2.158, and those cells' mean density is 7.834 g/cm³."]}, "run_times": ["melt and quench on the learned potential PET-MAD-S 1.6 (with VASP's single points, to correct its pressure), 6 runs (97 to 101 atoms): 4,845 to 8,698 s each on 4 vCPUs (AMD EPYC).", "r²SCAN+rVV10 relaxation in VASP, 6 runs (97 to 101 atoms): 471 to 1,657 s each on 16 vCPUs (AMD EPYC).", "r²SCAN response to a field in VASP, 4 runs (97 to 101 atoms): 1,795 to 3,103 s each on 16 vCPUs (AMD EPYC).", "r²SCAN+rVV10 force constants in VASP, 4 runs (97 to 101 atoms): 557 to 1,084 s each on 16 vCPUs (AMD EPYC, Intel Xeon).", "r²SCAN+rVV10 elastic constants in VASP, 6 runs (97 to 101 atoms): 1,079 to 1,861 s each on 16 vCPUs (AMD EPYC, Intel Xeon).", "HSE06 levels in VASP, 4 runs (97 to 101 atoms): 289 to 323 s each on 16 vCPUs (AMD EPYC).", "r²SCAN optical spectrum in VASP, 4 runs (97 to 101 atoms): 499 to 1,150 s each on 16 vCPUs (AMD EPYC, Intel Xeon)."]}